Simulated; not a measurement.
{"formula": "AlBO3", "space_group": "R-3c", "property": "band gap's change with temperature", "method": {"name": "the non-adiabatic theory of Allen, Heine and Cardona, with r²SCAN's electrons and harmonic phonons from displaced atoms in a supercell, and a learned potential's thermal expansion", "program": "VASP 6.6.1, with our DFT code for the Born charges, the electronic permittivity and the expansion's effect on the gap; UPET 0.3.1 for the learned potentials; phonopy 4.13.0 to test the phonons; and our own scripts for the force constants, the longest polar waves, Fröhlich's estimate and the expansion", "known_error": "In our tests on tetrahedral group IV, III–V and II–VI semiconductors, 12 slopes near 300 K were typically 12% off measurement, mostly too gentle, and 15 zero-point shifts 40% off (most against the values in Miglio et al., arXiv:2011.12765), mostly too large in size, but other crystals may err far more: in LiH the method missed nearly all of the gap's measured fall from 0 to 300 K."}, "notes": ["Each shift, and each change of the cell, is from the static crystal, whose atoms are at rest. A band edge's shift is positive upward in energy. The edges' wave vectors are the ground state's, and a real or warm crystal may order its valleys otherwise. Excitons, spin–orbit coupling and the phonons' anharmonicity are left out.", "The thermal expansion is by the quasi-harmonic approximation to first order, in the learned potential PET-OMAD, on a structure that the potential relaxed and DFT didn't. Its strains are put on the cell that is given, and DFT gives their effect on the gap.", "Such potentials' expansions are typically 10 to 20% off measurement, and sometimes far more, and they often err on which axis expands more.", "The phonons were calculated in one supercell, of 80 atoms and with one wave vector for its electrons, and interpolated to a mesh of 18×18×18, with a correction for longer polar waves.", "A broadening of the levels by 20 meV leaves the polar phonons' part of the slope unsure by about 20%, and usually too steep.", "Fröhlich's binding, αħω, is what the field of the polar phonons alone would give a carrier at its band edge, and is only for comparison. Its mass is the square of the mean of √m over directions and over the edge's bands, a polar phonon's energy from the edge.", "A band edge's k is in the reciprocal vectors of the cell that is given.", "The gap at 300 K is the ground state's gap plus the shift, so it has that gap's error.", "The remaining notes are on the crystal's structure and ground state.", "The gap in r²SCAN is typically 20 to 30% too narrow, by our tests."], "structure": {"cell": {"a": 4.465, "c": 13.753}, "sites": [["Al", "6b", 0, 0, 0], ["B", "6a", 0, 0, 0.25], ["O", "18e", 0.3085, 0, 0.25]], "relaxed_in": "r²SCAN", "starting_structure": "a measured one from the Crystallography Open Database"}, "values": {"slope_at_300_K_meV_per_K": -0.48, "zero_point_shift_meV": -779, "shift_at_300_K_meV": -834, "change_from_0_to_300_K_meV": -55, "band_gap_at_300_K_in_r²SCAN_eV": 6.02, "by_vibrations_at_a_fixed_lattice": {"slope_at_300_K_meV_per_K": -0.43, "zero_point_shift_meV": -754, "shift_at_300_K_meV": -802}, "by_thermal_expansion": {"slope_at_300_K_meV_per_K": -0.05, "zero_point_shift_meV": -26, "shift_at_300_K_meV": -32}, "valence_edge_at_a_fixed_lattice": {"at": "Γ", "slope_at_300_K_meV_per_K": 0.24, "zero_point_shift_meV": 402, "shift_at_300_K_meV": 432}, "conduction_edge_at_a_fixed_lattice": {"at": "a point near k = (0.01, 0, 0.68)", "slope_at_300_K_meV_per_K": -0.19, "zero_point_shift_meV": -352, "shift_at_300_K_meV": -370}, "frohlich_coupling": {"hole": 3.2, "electron": 2.4}, "frohlich_binding_meV": {"hole": 349, "electron": 258}, "frohlich_mass_m_e": {"hole": 1.9, "electron": 1.0}, "mean_electronic_permittivity": 3.0, "mean_static_permittivity": 8.1, "mean_polar_phonon_meV": 108, "mean_phonon_meV": 76, "rms_displacement_along_one_axis_pm": {"B": {"0 K": 4.8, "300 K": 5.8}, "O": {"0 K": 4.7, "300 K": 5.8}, "Al": {"0 K": 4.2, "300 K": 5.4}}, "volume_change_in_a_learned_potential_percent": {"0 K": 1.09, "300 K": 1.34}, "axes_change_at_300_K_in_a_learned_potential_percent": {"a": 0.47, "c": 0.4}}, "ground_state": {"method": "r²SCAN", "program": "our DFT code", "energy_above_hull_meV_per_atom": 2, "band_gap_eV": 6.85, "magnetic_order": "none"}, "notes_on_the_results": {"notes": ["A second learned potential, PET-MAD, gives its own expansion, likewise of a structure that it relaxed, which moves the gap by −24 meV at 0 K and −30 meV at 300 K, with a slope of −0.046 meV/K.", "Halving that mesh moves the shifts at 0 and 300 K by 6 and 8 meV, and the slope by 0.03 meV/K.", "In VASP's runs for the vibrations, the gap between the wave vectors of the ground state's edges is 6.85 eV before any shift."]}, "run_times": {"this_property": ["Our DFT code, r²SCAN single point, 8 runs (10 atoms): from 4 s (100 k-points) to 7 s (675 k-points) on 4 vCPUs (AMD EPYC), summing to 49 s.", "Our DFT code, r²SCAN DFPT permittivity and Born charges with their ground state (10 atoms, 100 k-points, further k-points of its own for the field's response): 4 s on 4 vCPUs (AMD EPYC 9R45).", "The learned potential PET-OMAD, relaxation, and quasi-harmonic phonons in supercells (10-atom unit cell): 82 s on 4 vCPUs (AMD EPYC).", "Our DFT code, r²SCAN single point with band energies, 7 runs (10 atoms, 100 k-points, bands at 51 k-points): 6 to 8 s each on 4 vCPUs (AMD EPYC), summing to 47 s.", "The learned potential PET-MAD, relaxation, and quasi-harmonic phonons in supercells (10-atom unit cell): 2.0 min on 4 vCPUs (AMD EPYC).", "Our DFT code, r²SCAN single point with band energies (10 atoms, 100 k-points, bands at 1 k-point): 5 s on 4 vCPUs (AMD EPYC)."]}}